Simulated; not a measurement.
{"formula": "Lu(NO3)(OH)2", "space_group": "P2_1", "property": "spin–orbit splittings at the band edges", "method": {"name": "r²SCAN with spin–orbit coupling", "program": "dft", "known_error": "In our tests on 11 semiconductors with no atom heavier than tellurium, r²SCAN's split-off energies were typically 5% under the measured ones (in Carrier and Wei, arXiv:cond-mat/0403409), while its gaps are usually too narrow, and its spin splittings have had only one test against measurement (Sakano et al., arXiv:1205.3005)."}, "notes": ["The bands, and so the gap, were made self-consistent with spin–orbit coupling, with no atom moved.", "r²SCAN puts lutetium's filled 4f level too high, so it may form the valence top here or mix into it, where a real crystal's doesn't.", "Coordinates of k are in the reciprocal axes of the conventional cell.", "The remaining notes are on the crystal's structure and ground state.", "The gap in r²SCAN+rVV10 is typically 20 to 30% too narrow, by our tests."], "values": {"r²SCAN_gap_without_the_coupling_eV": 4.13, "r²SCAN_gap_with_the_coupling_eV": 4.08, "valence_top_at": "near k = (0.42, 0.36, −0.17)", "conduction_bottom_at": "near k = (0.42, 0.33, −0.33)", "valence_spin_splitting_meV": 7, "conduction_spin_splitting_meV": 1}, "structure": {"cell": {"a": 6.131, "b": 3.543, "c": 7.685, "beta": 95.65}, "sites": [["Lu", "2a", 0.2393, 0, 0.4121], ["N", "2a", 0.2781, 0.3493, 0.08], ["H", "2a", 0.0916, 0.0073, 0.7535], ["H", "2a", 0.3315, 0.4841, 0.6908], ["O", "2a", 0.017, 0.0103, 0.6366], ["O", "2a", 0.1455, 0.0866, 0.101], ["O", "2a", 0.311, 0.4693, 0.9369], ["O", "2a", 0.3763, 0.4934, 0.5739], ["O", "2a", 0.38, 0.4828, 0.2203]], "relaxed_in": "r²SCAN+rVV10", "starting_structure": "a guess, made by putting other elements into another crystal's structure, and relaxing or resizing it with learned potentials"}, "ground_state": {"method": "r²SCAN+rVV10", "program": "dft", "energy_above_hull_meV_per_atom": 0, "magnetic_order": "none"}, "notes_on_the_results": {"notes": ["Without the coupling, neither edge is a threefold level that lies clear of the other bands, so no split-off energy is given.", "Spins at the valence edge: the band's two branches lie 6.9 meV apart. The edge is a valley away from the k-points at which time reversal makes them meet, so it has no linear coefficient.", "Spins at the conduction edge: the band's two branches lie 1.3 meV apart. The edge is a valley away from the k-points at which time reversal makes them meet, so it has no linear coefficient."]}, "run_times": {"this_property": ["r²SCAN single point (18 atoms, 60 k-points): 9 s on 4 vCPUs (AMD EPYC).", "r²SCAN single point (18 atoms, 240 k-points): 7 s on 16 vCPUs (AMD EPYC).", "r²SCAN single point with band energies (18 atoms, 60 k-points, bands at 119 k-points): 30 s on 16 vCPUs (Intel Xeon).", "r²SCAN single point with band energies (18 atoms, 60 k-points, bands at 31 k-points): 12 s on 4 vCPUs (AMD EPYC).", "r²SCAN+SOC single point with band energies (18 atoms, 60 k-points, with a search for the band edges over many further k-points): 21 s on 16 vCPUs (AMD EPYC).", "Together these used 17 vCPU-minutes."]}}